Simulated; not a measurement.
{"formula": "BaCaSnSb2", "space_group": "Cmc2_1", "property": "relaxed structure and formation energy", "method": {"name": "r²SCAN+rVV10", "program": "dft", "known_error": "On compounds with a large volume per atom in our tests, it missed measured formation enthalpies by 0.06 eV per atom and volumes by 1.7% on average. Its competing phases and elements may have used one too. Put on one zero, their energies agreed within 0.13 meV per atom in nine of ten, but about one magnetic run in fifty ended in another state."}, "notes": ["The values with spin–orbit coupling rest on a further run, with no atom moved. All the others leave it out.", "The hull is built from a list of measured and predicted phases of these elements, in the same method. Most of those were relaxed by a learned potential and then loosely by DFT, which in a few left the potential's cell as it was.", "A label such as Sb1 counts that element's sites, in the structure's order.", "The formation energy is relative to bcc Ba, fcc Ca, grey Sn and rhombohedral Sb.", "Our list of phases has no other structure of this formula, so none was compared.", "Its two gaps alone don't show whether spin–orbit coupling has inverted the bands.", "With spin–orbit coupling a gap in r²SCAN+rVV10 is usually too narrow, unless the bands are inverted, so it needn't be nearer the real one than the gap without."], "caution": "Some of these results are doubtful; see the notes after them.", "values": {"formation_energy_eV_per_atom": -0.881, "energy_above_hull_meV_per_atom": 62, "cohesive_energy_eV_per_atom": 3.58, "band_gap_eV": 0.27, "gap_is_direct": true, "least_direct_gap_eV": 0.27, "density_g_per_cm3": 5.13, "volume_Å3_per_atom": 34.94, "magnetic_order": "none", "formation_energy_with_spin_orbit_eV_per_atom": -0.883, "band_gap_with_spin_orbit_eV": 0.11, "least_direct_gap_with_spin_orbit_eV": 0.11, "dimensions_of_bonding": 3, "is_polar": true, "nearest_neighbours_Å": {"Sn–Sb": 2.98, "Ca–Sb": 3.16, "Ba–Sb": 3.51}, "neighbours": {"Ba": "6 Sb at 3.51 to 3.71 Å and 1 Sn at 3.82 Å", "Ca": "5 Sb (3 at 3.16, 1 at 3.18 and 1 at 3.91 Å) and 4 Sn (2 at 3.46 and 2 at 3.61 Å)", "Sn": "3 Sb (1 at 2.98 and 2 at 3.00 Å), 4 Ca (2 at 3.46 and 2 at 3.61 Å) and 1 Ba at 3.82 Å", "Sb1": "1 Sn at 2.98 Å, 2 Ca at 3.16 Å and 4 Ba (2 at 3.51, 1 at 3.56 and 1 at 3.71 Å)", "Sb2": "2 Sn at 3.00 Å, 3 Ca (1 at 3.16, 1 at 3.18 and 1 at 3.91 Å) and 2 Ba at 3.55 Å"}, "shortest_distances_of_other_pairs_Å": {"Sn–Sn": 3.96}, "lowest_mixture_of_other_formulas": [{"formula": "Ba2Ca3Sb4", "space_group": "P2_1/c", "share_of_atoms": 0.386, "formation_energy_eV_per_atom": -1.267, "structure_is_by_analogy": true}, {"formula": "Ba2Sb3", "space_group": "P2_1/c", "share_of_atoms": 0.286, "formation_energy_eV_per_atom": -1.057, "structure_is_from": "the Materials Project"}, {"formula": "Sn", "share_of_atoms": 0.2}, {"formula": "Ca5Sb4", "space_group": "Cmce", "share_of_atoms": 0.129, "formation_energy_eV_per_atom": -1.19, "structure_is_by_analogy": true}], "energy_above_that_mixture_meV_per_atom": 62}, "structure": {"cell": {"a": 4.923, "b": 20.054, "c": 7.078}, "sites": [["Ba", "4a", 0, 0.2084, 0], ["Ca", "4a", 0, 0.4261, 0.107], ["Sn", "4a", 0, 0.0443, 0.2737], ["Sb", "4a", 0, 0.1671, 0.5112], ["Sb", "4a", 0, 0.4176, 0.5556]], "relaxed_in": "r²SCAN+rVV10", "before_relaxation": {"source": "a calculated one from the Open Quantum Materials Database", "space_group": "Cmc2_1", "cell": {"a": 5, "b": 20.039, "c": 7.154}, "sites": [["Ba", "4a", 0, 0.2048, 0], ["Ca", "4a", 0, 0.4214, 0.1061], ["Sn", "4a", 0, 0.0404, 0.279], ["Sb", "4a", 0, 0.1691, 0.5063], ["Sb", "4a", 0, 0.422, 0.5553]]}}, "notes_on_the_results": {"notes": ["DFT reaches this structure both by itself and after a learned potential has taken the relaxation's first steps. No distortion of lower symmetry was looked for, except any that an order of spins or orbitals brings, so the crystal may be unstable against one.", "With a gap as narrow as this crystal's, r²SCAN+rVV10 can put the wrong valley lowest, as it does in Ge.", "No moments survive from a start with parallel spins.", "The band gap is direct, at a point near k = (0.05, 0.04, 0). Here k is in the reciprocal axes of the conventional cell.", "In r²SCAN+rVV10, a gap as narrow as this crystal's is often half the real one, or less."]}, "run_times": {"relaxation_and_ground_state": ["The learned potential PET-MAD, first guess at the structure, which DFT may not use (10 atoms): 12 s on 4 vCPUs (Intel Xeon).", "r²SCAN+rVV10 single point, 6 runs (10 atoms): from 12 s (36 k-points, light settings) to 27 s (36 k-points, spin-polarised) on 4 vCPUs (AMD EPYC), summing to 2.0 min.", "r²SCAN+rVV10 relaxation (10 atoms, 48 k-points, 6 steps): 15 s on 16 vCPUs (AMD EPYC).", "r²SCAN+rVV10 relaxation (10 atoms, 36 k-points, 5 steps): 24 s on 4 vCPUs (AMD EPYC).", "r²SCAN+rVV10 single point with band energies, 2 runs (10 atoms, 80 k-points): 11 s (bands at 29 k-points) and 23 s (bands at 102 k-points) on 16 vCPUs (AMD EPYC).", "r²SCAN+rVV10 single point with band energies, 2 runs (10 atoms, 80 k-points): 23 s (bands at 19 k-points) and 26 s (bands at 20 k-points) on 4 vCPUs (AMD EPYC).", "r²SCAN+rVV10+SOC single point with band energies, 2 runs (10 atoms, 36 k-points): 28 s (with a search for the band edges over many further k-points) and 40 s (bands at 13 k-points) on 16 vCPUs (AMD EPYC).", "Together these used 45 vCPU-minutes."]}}